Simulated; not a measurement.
{"formula": "RbCoOSe", "space_group": "P2_1", "property": "magnetic ground state among collinear orders", "method": {"name": "r²SCAN+rVV10", "program": "dft", "known_error": "On insulators without a U in our tests, it told rightly whether a magnet has a net moment or is an antiferromagnet in 124 of 135, missed measured ordered moments by 0.4 μB on average, and gave an order to 9 of 22 that really have none. Its competing phases and elements may have used any of our builds. Put on one zero, their energies agreed within 0.13 meV per atom in nine of ten, but about one magnetic run in fifty ended in another state."}, "notes": ["The moments are spins alone, and a site's is that within a sphere whose radius is about 0.4 of its atom's shortest bond.", "A label such as Co1 counts that element's sites, in the structure's order.", "Without a U, the gap in r²SCAN+rVV10 of a compound with moments on an open d shell can be several times too narrow."], "caution": "Some of these results are doubtful; see the notes after them.", "structure": {"cell": {"a": 5.335, "b": 5.309, "c": 13.708, "beta": 100.19}, "sites": [["Rb", "2a", 0.2262, 0, 0.1068], ["Rb", "2a", 0.2588, 0.5022, 0.7045], ["Co", "2a", 0.001, 0.5075, 0.4484], ["Co", "2a", 0.5103, 0.0012, 0.5134], ["O", "2a", 0.2463, 0.7552, 0.5259], ["O", "2a", 0.2643, 0.2538, 0.528], ["Se", "2a", 0.1698, 0.4957, 0.2954], ["Se", "2a", 0.1732, 0.0013, 0.8576]], "relaxed_in": "r²SCAN+rVV10", "starting_structure": "a calculated one from the Open Quantum Materials Database"}, "values": {"magnetic_order": "antiferromagnetic", "kind_of_order_is_decided_in_this_method": true, "net_moment_μB_per_formula_unit": 0.0, "site_moments_μB": {"Co1": [2.41, -2.41], "Co2": [2.32, -2.32], "O1": [0.04, -0.04], "Se1": [0.05, -0.05], "Se2": [0.05, -0.05]}, "list_of_orders": [{"order": "the ground state's order (spins opposed in none of the Co–Co pairs at 2.60 Å, all at 2.68 Å, none at 2.86 Å, all at 3.79 Å, all at 3.94 Å and all at 12.59 Å)", "energy_meV_per_magnetic_atom": -96}, {"order": "spins opposed in none of the Co–Co pairs at 2.60 Å, all at 2.68 Å, none at 2.86 Å, all at 3.79 Å, all at 3.94 Å and none at 12.59 Å", "energy_meV_per_magnetic_atom": -96}, {"order": "spins opposed in none of the Co–Co pairs at 2.60 Å, half at 2.68 Å, none at 2.86 Å, half at 3.79 Å, half at 3.94 Å and half at 12.59 Å", "energy_meV_per_magnetic_atom": -59}, {"order": "spins opposed in none of the Co–Co pairs at 2.60 Å, half at 2.68 Å, all at 2.86 Å, half at 3.79 Å, half at 3.94 Å and half at 12.59 Å", "energy_meV_per_magnetic_atom": -43}, {"order": "parallel spins", "energy_meV_per_magnetic_atom": 0}]}, "ground_state": {"method": "r²SCAN+rVV10", "program": "dft", "energy_above_hull_meV_per_atom": 209}, "notes_on_the_results": {"notes": ["By their coarse meshes of k-points, the list's energies can be several meV off.", "Started from a learned potential's guess instead, DFT relaxes the crystal into another form, with space group P2_1 and 22.48 Å³ per atom, which is 24 meV per atom lower, and which the energy above the hull doesn't count. That form is antiferromagnetic, with moments of up to 2.26 μB within atomic spheres.", "Spins are parallel out to 2.57 Å, and opposed in all of the Co2–Co2 pairs at 2.68 Å and in none of the Co1–Co2 pairs at 2.87 Å. The spins form alternating (010) layers, 2.7 Å apart. The pairs that O bridges at over 140° are Co–O–Co at 3.77 to 3.96 Å (143 to 175°), all opposed.", "This is the lowest state found from 23 collinear starts. The list's distances and energies, per Co, are from rougher runs with fewer k-points, on the structure relaxed from parallel spins. With the two compared states relaxed and with the full k-points, this state lies 99 meV per Co below parallel spins. The list leaves out further states, from −32 up. In the list, the state at 0 is a metal."]}}